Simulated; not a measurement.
{"material": "amorphous Sc₀.₇Mg₀.₃O₀.₈₂N₀.₃₅ on monolayer WS₂", "family": "amorphous insulators on monolayer channels", "design": {"channel": "WS2", "host": "Sc", "guest": "Mg", "share": 0.3, "nitrogen": 0.3}, "what": "one periodic stack of amorphous Sc₀.₇Mg₀.₃O₀.₈₂N₀.₃₅ and monolayer WS₂, with two interfaces", "formula": "Mg18Sc42W12H8N22O52S24", "method": "A stack is periodic, with one perfect trigonal prismatic sheet of 12 formula units between the two faces of a film of the insulator. The film was melted and quenched alone by the learned potential PET-MAD, with every mass set to 25 u, and four hydrogens on each face, which extra anions balance (two H₂O in an oxide). Restraints kept it within 21 Å, the anions apart, and each hydrogen on an anion near its face. That potential, with D3's dispersion, laid the sheet on the film and set the stack's height. Then r²SCAN+rVV10 relaxed its atoms for up to about eight steps at Γ, and r²SCAN at one other k-point lined up the sheet and the film's middle by the potentials at their atoms. The insulator's edges are medians over 6 cells of the glass alone, which PET-MAD quenched and r²SCAN relaxed. They are from PBE0 with 1/ε∞ of exact exchange, in one snapshot of PET-MAD's zero-point and 300 K vibrations. The sheet is cut from the 2H crystal, as r²SCAN+rVV10 relaxes that. Its edges are the free sheet's in HSE06, each moved as spin–orbit coupling moves r²SCAN's. The code is our DFT code, but for the crystal, the spin–orbit shifts and the glass's ε∞, which are VASP's.", "check_against_measurements": {"summary": "This method failed its check, against 20 barriers for holes by photoemission on MoS₂ and WS₂ of one or more layers. A change of insulator was 1.31 eV off (root mean square), where 0.5 was allowed and predicting no change gives 1.28. The values were 1.0 eV off, and the worst, one each of TiO₂ and ZnO, 2.5 eV. Three changes of channel on silica were 0.95 eV off, against 0.57. Six conduction edges by internal photoemission were from 0.4 eV too low to 1.4 eV too high. These figures are from before hydrogen was tethered to the anions in the melt. The channel's gap, which the barrier for electrons subtracts, is unchecked, as are the density, the permittivity and the bonds.", "properties": {}}, "caveats": ["The barriers rest on the dipoles of the film's faces, which the potential and the assumed amount of hydrogen set, and the standard errors leave that out. The potential feels no long-range field, and nothing keeps a film unpolarised. So a stack's barriers are for the film's middle, between faces whose own can differ by 2 eV. An insulator that is grown on a sheet may meet it quite differently, and its screening of the sheet's gap isn't included.", "A stack has a gap if r²SCAN gives it over 0.3 eV at its one k-point. The others are averaged in, and the mean is unsound if they are the majority.", "By our own rule, a cell is partly crystallised if its cations' strongest Bragg peak is over half a perfect crystal's. Glassy ones have 0.15 to 0.4 of it, and some lie between.", "The hybrid's gaps of these glasses can miss those of real films by about 2 eV either way. Silica's is 9.9 eV against a measured 8.9 (Afanas'ev and Stesmans, 2000).", "The quick quench leaves defects in some films, such as molecules of water, or silicon with under four anions."], "this_stack": {"electron_barrier_ev": 1.852, "hole_barrier_ev": 0.248, "r2scan_gap_at_one_k_point_ev": 1.208}, "mean_of_all_stacks": {"electron_barrier_ev": 2.375, "hole_barrier_ev": -0.275, "percent_with_a_gap": 100.0}, "partly_crystallised": false, "strongest_bragg_peak_of_the_cations": 0.231, "closest_pair_across_without_hydrogen": {"atoms": "S–O", "angstrom": 2.8}, "hydrogens_on_no_anion": 0, "oxygens_with_two_or_more_hydrogens": 0, "quench_ps": 14.7, "structure_from_learned_potential": {"lattice_angstrom": [[10.97, 0.0, 0.0], [-5.485, 9.5, 0.0], [0.0, 0.0, 24.489]], "sites_fractional": [["W", 0.1617, 0.6511, 0.0601], ["S", 0.8282, 0.3167, 0.9951], ["S", 0.8269, 0.3162, 0.1227], ["W", 0.3256, 0.9819, 0.0587], ["S", 0.995, 0.6507, 0.9954], ["S", 0.9939, 0.6498, 0.123], ["W", 0.1604, 0.15, 0.0598], ["S", 0.8255, 0.8156, 0.9965], ["S", 0.8283, 0.8175, 0.1243], ["W", 0.3267, 0.4821, 0.0616], ["S", 0.9918, 0.1479, 0.9967], ["S", 0.9943, 0.1508, 0.1234], ["W", 0.493, 0.8154, 0.06], ["S", 0.1638, 0.4866, 0.997], ["S", 0.1595, 0.4835, 0.1248], ["W", 0.4937, 0.3167, 0.0595], ["S", 0.1586, 0.9832, 0.9953], ["S", 0.1602, 0.9831, 0.1233], ["W", 0.6613, 0.6486, 0.0611], ["S", 0.3274, 0.3177, 0.9962], ["S", 0.3267, 0.315, 0.1243], ["W", 0.8266, 0.9827, 0.0602], ["S", 0.4936, 0.6456, 0.9986], ["S", 0.4943, 0.6505, 0.1249], ["W", 0.66, 0.15, 0.0586], ["S", 0.3279, 0.8154, 0.9957], ["S", 0.3277, 0.818, 0.1237], ["W", 0.8273, 0.4827, 0.0591], ["S", 0.493, 0.1501, 0.9948], ["S", 0.4907, 0.1478, 0.1215], ["W", 0.9937, 0.8166, 0.0595], ["S", 0.6609, 0.4838, 0.9957], ["S", 0.661, 0.4809, 0.1243], ["W", 0.9945, 0.3171, 0.0597], ["S", 0.6608, 0.9819, 0.9959], ["S", 0.6585, 0.9837, 0.1225], ["O", 0.0678, 0.3344, 0.4806], ["O", 0.1693, 0.9421, 0.3671], ["Mg", 0.5686, 0.9172, 0.7165], ["Mg", 0.4315, 0.1093, 0.8235], ["O", 0.3715, 0.4849, 0.7002], ["O", 0.2457, 0.627, 0.8298], ["O", 0.6522, 0.7749, 0.2803], ["N", 0.968, 0.0834, 0.547], ["Sc", 0.1799, 0.7959, 0.4896], ["Mg", 0.5129, 0.7753, 0.3263], ["N", 0.0479, 0.1165, 0.6717], ["O", 0.0097, 0.7082, 0.7959], ["N", 0.9738, 0.0456, 0.417], ["Sc", 0.1874, 0.2268, 0.8267], ["Sc", 0.4353, 0.0679, 0.272], ["N", 0.4973, 0.7423, 0.8842], ["O", 0.3403, 0.8746, 0.4322], ["Mg", 0.8032, 0.1898, 0.2645], ["N", 0.5143, 0.738, 0.7677], ["Sc", 0.2838, 0.523, 0.7677], ["O", 0.3096, 0.6372, 0.3489], ["N", 0.2848, 0.9114, 0.8664], ["O", 0.8402, 0.8465, 0.7329], ["O", 0.7128, 0.4458, 0.3177], ["O", 0.8352, 0.1596, 0.814], ["Mg", 0.8814, 0.5609, 0.3681], ["O", 0.2697, 0.2876, 0.5285], ["O", 0.3812, 0.1958, 0.3103], ["O", 0.6312, 0.5691, 0.6458], ["Sc", 0.3636, 0.0848, 0.5777], ["N", 0.5036, 0.231, 0.5272], ["Sc", 0.9885, 0.8675, 0.4139], ["Mg", 0.9797, 0.3304, 0.8498], ["O", 0.3369, 0.2565, 0.4155], ["O", 0.5426, 0.1745, 0.4036], ["N", 0.7882, 0.1041, 0.3387], ["N", 0.8398, 0.4105, 0.7432], ["Sc", 0.327, 0.4652, 0.3789], ["Sc", 0.0498, 0.8238, 0.2854], ["O", 0.5671, 0.8163, 0.526], ["O", 0.9398, 0.4811, 0.8654], ["Sc", 0.5491, 0.3934, 0.5995], ["O", 0.7697, 0.6713, 0.8498], ["Sc", 0.437, 0.7486, 0.4584], ["O", 0.5235, 0.5238, 0.3506], ["Sc", 0.851, 0.0449, 0.6305], ["Mg", 0.7852, 0.4217, 0.2474], ["Mg", 0.7047, 0.1983, 0.6419], ["O", 0.3834, 0.5425, 0.5845], ["N", 0.8576, 0.4136, 0.5163], ["N", 0.8294, 0.7264, 0.3606], ["Sc", 0.1437, 0.7838, 0.6147], ["Sc", 0.2647, 0.476, 0.518], ["Sc", 0.1745, 0.1423, 0.3388], ["Sc", 0.5831, 0.6573, 0.8332], ["Sc", 0.6994, 0.6308, 0.2964], ["Sc", 0.9447, 0.2138, 0.3904], ["Mg", 0.33, 0.0609, 0.4251], ["Sc", 0.9547, 0.8854, 0.5478], ["O", 0.9367, 0.3166, 0.62], ["O", 0.482, 0.0597, 0.6395], ["O", 0.4694, 0.9354, 0.3242], ["Sc", 0.6068, 0.6692, 0.7092], ["Sc", 0.4237, 0.8218, 0.8234], ["N", 0.6106, 0.8304, 0.408], ["Sc", 0.2642, 0.8093, 0.3481], ["Sc", 0.8146, 0.5822, 0.4988], ["Sc", 0.622, 0.0391, 0.3847], ["N", 0.0345, 0.0033, 0.2819], ["O", 0.6252, 0.5328, 0.5377], ["Mg", 0.8263, 0.9589, 0.2986], ["Sc", 0.1497, 0.1685, 0.5958], ["O", 0.3529, 0.2302, 0.6344], ["O", 0.1703, 0.5644, 0.712], ["Sc", 0.8038, 0.4953, 0.8193], ["Sc", 0.7673, 0.5127, 0.6924], ["O", 0.9926, 0.663, 0.4433], ["Mg", 0.6035, 0.6824, 0.5789], ["O", 0.819, 0.7789, 0.4797], ["O", 0.6536, 0.5434, 0.7552], ["O", 0.2183, 0.6268, 0.4867], ["O", 0.3195, 0.8824, 0.5585], ["O", 0.0221, 0.0285, 0.8167], ["Sc", 0.5187, 0.9149, 0.5837], ["Sc", 0.2479, 0.2622, 0.7067], ["Mg", 0.4988, 0.373, 0.7878], ["O", 0.8307, 0.051, 0.2272], ["Mg", 0.1036, 0.6675, 0.8563], ["Sc", 0.0826, 0.4752, 0.3166], ["N", 0.1455, 0.3313, 0.8868], ["Sc", 0.7094, 0.1965, 0.7709], ["N", 0.1174, 0.3027, 0.7642], ["Mg", 0.3105, 0.5336, 0.8892], ["O", 0.955, 0.6488, 0.6601], ["N", 0.1417, 0.3198, 0.3452], ["Sc", 0.9175, 0.8224, 0.8044], ["O", 0.0656, 0.6599, 0.3261], ["N", 0.4838, 0.0071, 0.7665], ["Sc", 0.6628, 0.2611, 0.4733], ["Sc", 0.0212, 0.4872, 0.4584], ["O", 0.4035, 0.4639, 0.8275], ["O", 0.9502, 0.4173, 0.3845], ["Sc", 0.5361, 0.3325, 0.3597], ["O", 0.2461, 0.8881, 0.2665], ["Sc", 0.8852, 0.2215, 0.5307], ["N", 0.6311, 0.2079, 0.2387], ["O", 0.8585, 0.6473, 0.2395], ["N", 0.7567, 0.1324, 0.4609], ["O", 0.1556, 0.608, 0.604], ["N", 0.3308, 0.1844, 0.7659], ["Mg", 0.9913, 0.3649, 0.7056], ["Mg", 0.9881, 0.8946, 0.6731], ["Mg", 0.1202, 0.1604, 0.4753], ["O", 0.9923, 0.7079, 0.5517], ["O", 0.6127, 0.297, 0.8227], ["O", 0.8212, 0.8465, 0.6119], ["Sc", 0.7766, 0.9527, 0.4639], ["N", 0.7669, 0.0987, 0.7029], ["Sc", 0.9363, 0.4894, 0.5955], ["Sc", 0.9233, 0.089, 0.7552], ["O", 0.9447, 0.3937, 0.2603], ["Sc", 0.4576, 0.3737, 0.4821], ["Mg", 0.0753, 0.6716, 0.7274], ["Sc", 0.3132, 0.6001, 0.6466], ["O", 0.1516, 0.9662, 0.481], ["O", 0.7123, 0.0793, 0.5827], ["O", 0.7155, 0.38, 0.6281], ["Sc", 0.6514, 0.6609, 0.4136], ["N", 0.4172, 0.5427, 0.4574], ["O", 0.1809, 0.8705, 0.6932], ["O", 0.1352, 0.9724, 0.5969], ["O", 0.6628, 0.4557, 0.4378], ["Sc", 0.365, 0.0458, 0.7106], ["O", 0.5117, 0.7894, 0.6478], ["H", 0.8571, 0.6798, 0.203], ["H", 0.7581, 0.984, 0.2039], ["H", 0.0309, 0.0465, 0.2453], ["H", 0.63, 0.1767, 0.1993], ["H", 0.5529, 0.7963, 0.9176], ["H", 0.2064, 0.9292, 0.8535], ["H", 0.1153, 0.2862, 0.9242], ["H", 0.2886, 0.9244, 0.9078]]}, "structure_after_r2scan": {"lattice_angstrom": [[10.97, 0.0, 0.0], [-5.485, 9.5, 0.0], [0.0, 0.0, 24.489]], "sites_fractional": [["W", 0.118, 0.595, 0.0629], ["S", 0.7856, 0.2617, 0.9977], ["S", 0.787, 0.2621, 0.1255], ["W", 0.284, 0.9273, 0.0616], ["S", 0.9521, 0.5953, 0.9979], ["S", 0.9514, 0.5949, 0.1261], ["W", 0.1185, 0.0948, 0.0616], ["S", 0.7843, 0.7619, 0.9976], ["S", 0.7842, 0.7627, 0.1256], ["W", 0.2837, 0.4272, 0.0631], ["S", 0.9522, 0.0956, 0.9973], ["S", 0.953, 0.0949, 0.1259], ["W", 0.4508, 0.7612, 0.0616], ["S", 0.1181, 0.4303, 0.9995], ["S", 0.1176, 0.4279, 0.1274], ["W", 0.4521, 0.262, 0.0629], ["S", 0.1175, 0.9276, 0.9974], ["S", 0.1177, 0.9277, 0.1259], ["W", 0.618, 0.5945, 0.0619], ["S", 0.2869, 0.2622, 0.9987], ["S", 0.284, 0.2602, 0.127], ["W", 0.7856, 0.9298, 0.0618], ["S", 0.4486, 0.5917, 0.9984], ["S", 0.4517, 0.5954, 0.1263], ["W", 0.6184, 0.0955, 0.0622], ["S", 0.2834, 0.7597, 0.9976], ["S", 0.2857, 0.7623, 0.1263], ["W", 0.7852, 0.4283, 0.0618], ["S", 0.452, 0.0963, 0.9982], ["S", 0.4489, 0.0927, 0.126], ["W", 0.951, 0.7616, 0.0617], ["S", 0.6181, 0.4277, 0.9979], ["S", 0.6195, 0.4292, 0.1267], ["W", 0.9525, 0.2615, 0.0622], ["S", 0.6183, 0.9298, 0.9981], ["S", 0.6169, 0.9274, 0.1254], ["O", 0.0759, 0.3488, 0.4758], ["O", 0.1686, 0.951, 0.3648], ["Mg", 0.6002, 0.9328, 0.7175], ["Mg", 0.4589, 0.1226, 0.8243], ["O", 0.3764, 0.495, 0.6963], ["O", 0.2742, 0.6387, 0.8318], ["O", 0.651, 0.7874, 0.2788], ["N", 0.9832, 0.102, 0.5453], ["Sc", 0.1862, 0.8109, 0.4911], ["Mg", 0.5111, 0.7846, 0.3259], ["N", 0.0655, 0.1325, 0.6716], ["O", 0.0422, 0.731, 0.7966], ["N", 0.9808, 0.06, 0.4139], ["Sc", 0.2191, 0.2433, 0.8279], ["Sc", 0.4289, 0.0775, 0.2727], ["N", 0.5341, 0.7507, 0.8819], ["O", 0.3401, 0.8853, 0.4312], ["Mg", 0.7961, 0.1997, 0.2632], ["N", 0.5248, 0.7453, 0.7654], ["Sc", 0.2949, 0.532, 0.7672], ["O", 0.3071, 0.6463, 0.3489], ["N", 0.311, 0.9234, 0.8673], ["O", 0.87, 0.8834, 0.7432], ["O", 0.7113, 0.4571, 0.3171], ["O", 0.8617, 0.1824, 0.8148], ["Mg", 0.8804, 0.5715, 0.3674], ["O", 0.2795, 0.3053, 0.5273], ["O", 0.3779, 0.2064, 0.3109], ["O", 0.6471, 0.5868, 0.6409], ["Sc", 0.3805, 0.1012, 0.5791], ["N", 0.5165, 0.2491, 0.5276], ["Sc", 0.9913, 0.8782, 0.4135], ["Mg", 0.0119, 0.3471, 0.8513], ["O", 0.3364, 0.2691, 0.4154], ["O", 0.5426, 0.1859, 0.4029], ["N", 0.7877, 0.1167, 0.3373], ["N", 0.8596, 0.4363, 0.7403], ["Sc", 0.3257, 0.4756, 0.3791], ["Sc", 0.05, 0.8361, 0.2854], ["O", 0.5776, 0.8338, 0.525], ["O", 0.9711, 0.4987, 0.8649], ["Sc", 0.5682, 0.407, 0.5966], ["O", 0.7954, 0.6798, 0.8469], ["Sc", 0.4415, 0.7636, 0.4596], ["O", 0.5233, 0.5371, 0.35], ["Sc", 0.8717, 0.0748, 0.6291], ["Mg", 0.783, 0.4338, 0.2477], ["Mg", 0.7217, 0.2194, 0.6406], ["O", 0.3842, 0.5651, 0.5838], ["N", 0.8668, 0.4283, 0.5133], ["N", 0.8304, 0.7377, 0.3607], ["Sc", 0.1533, 0.8055, 0.6165], ["Sc", 0.2691, 0.4889, 0.5167], ["Sc", 0.1687, 0.1524, 0.3385], ["Sc", 0.612, 0.6661, 0.8241], ["Sc", 0.6991, 0.6434, 0.297], ["Sc", 0.9456, 0.2264, 0.3896], ["Mg", 0.3296, 0.0712, 0.4229], ["Sc", 0.9628, 0.9019, 0.5477], ["O", 0.9513, 0.3302, 0.6159], ["O", 0.5076, 0.0874, 0.6394], ["O", 0.467, 0.9457, 0.3232], ["Sc", 0.577, 0.653, 0.7014], ["Sc", 0.4544, 0.8337, 0.8238], ["N", 0.6116, 0.8431, 0.4069], ["Sc", 0.2624, 0.8169, 0.3482], ["Sc", 0.8216, 0.5989, 0.497], ["Sc", 0.6216, 0.0497, 0.3834], ["N", 0.0294, 0.014, 0.2796], ["O", 0.6295, 0.5467, 0.535], ["Mg", 0.8256, 0.972, 0.2964], ["Sc", 0.1658, 0.1843, 0.5944], ["O", 0.3697, 0.2516, 0.6322], ["O", 0.1748, 0.5642, 0.7127], ["Sc", 0.8341, 0.5143, 0.8196], ["Sc", 0.7852, 0.5422, 0.6919], ["O", 0.9996, 0.6788, 0.4429], ["Mg", 0.6059, 0.695, 0.5756], ["O", 0.8259, 0.7951, 0.4796], ["O", 0.6582, 0.5588, 0.7512], ["O", 0.2229, 0.6409, 0.4875], ["O", 0.333, 0.8982, 0.5591], ["O", 0.0525, 0.0505, 0.8244], ["Sc", 0.533, 0.9316, 0.5845], ["Sc", 0.2657, 0.2707, 0.7062], ["Mg", 0.5231, 0.3819, 0.7861], ["O", 0.8027, 0.0505, 0.223], ["Mg", 0.1355, 0.6856, 0.8547], ["Sc", 0.0802, 0.4846, 0.3146], ["N", 0.1786, 0.3501, 0.8904], ["Sc", 0.7352, 0.2166, 0.771], ["N", 0.1422, 0.3136, 0.7668], ["Mg", 0.3496, 0.548, 0.887], ["O", 0.9713, 0.71, 0.6693], ["N", 0.1413, 0.3321, 0.3432], ["Sc", 0.9517, 0.8468, 0.8089], ["O", 0.0645, 0.6698, 0.3246], ["N", 0.5185, 0.0242, 0.769], ["Sc", 0.6696, 0.2762, 0.4705], ["Sc", 0.0299, 0.504, 0.4553], ["O", 0.4273, 0.4726, 0.8251], ["O", 0.9498, 0.4289, 0.3829], ["Sc", 0.5344, 0.3449, 0.3593], ["O", 0.2442, 0.8986, 0.2639], ["Sc", 0.8952, 0.2353, 0.5277], ["N", 0.6237, 0.2212, 0.2368], ["O", 0.8581, 0.6599, 0.24], ["N", 0.7624, 0.1451, 0.4592], ["O", 0.1545, 0.6252, 0.6062], ["N", 0.3538, 0.1932, 0.7651], ["Mg", 0.999, 0.3719, 0.7026], ["Mg", 0.964, 0.8943, 0.6733], ["Mg", 0.1293, 0.1744, 0.4731], ["O", 0.9934, 0.719, 0.553], ["O", 0.6394, 0.3151, 0.8231], ["O", 0.8304, 0.8705, 0.6121], ["Sc", 0.7802, 0.9646, 0.4614], ["N", 0.7941, 0.1268, 0.7027], ["Sc", 0.9443, 0.502, 0.5905], ["Sc", 0.9496, 0.1069, 0.7575], ["O", 0.9406, 0.4018, 0.2576], ["Sc", 0.4631, 0.3878, 0.4817], ["Mg", 0.0934, 0.6853, 0.7267], ["Sc", 0.313, 0.6226, 0.6458], ["O", 0.1563, 0.9797, 0.4799], ["O", 0.7256, 0.0967, 0.5816], ["O", 0.7414, 0.4074, 0.6272], ["Sc", 0.6505, 0.6712, 0.4138], ["N", 0.4244, 0.5586, 0.4569], ["O", 0.2467, 0.8633, 0.6903], ["O", 0.1506, 0.9897, 0.5959], ["O", 0.6675, 0.4694, 0.4362], ["Sc", 0.3956, 0.0525, 0.7122], ["O", 0.5232, 0.8028, 0.6482], ["H", 0.8515, 0.698, 0.2051], ["H", 0.7138, 0.967, 0.2159], ["H", 0.0396, 0.0623, 0.2427], ["H", 0.6232, 0.1774, 0.1999], ["H", 0.6031, 0.8017, 0.9128], ["H", 0.2334, 0.945, 0.8564], ["H", 0.1403, 0.2888, 0.9242], ["H", 0.3186, 0.9366, 0.9086]]}, "definitions": "The barrier for holes is the channel's valence edge less the insulator's, and that for electrons is the insulator's conduction edge less the channel's. By our own rule, the glass's valence edge passes over one filled level for every 20 anions, which in oxides usually puts it 0.2 to 0.7 eV under the highest, and with nitrogen can put it further. Its conduction edge passes over up to as many empty levels that are spread over fewer than ten atoms.", "run_times": ["r²SCAN and HSE06 on the channel in our DFT code, 2 runs (3 to 12 atoms): 22 to 28 s each on 16 vCPUs (AMD EPYC, Intel Xeon).", "melt, quench and vibrations of the glass with PET-MAD, 6 runs (115 atoms): 1,819 to 2,523 s each on 4 vCPUs (AMD EPYC).", "r²SCAN relaxation of the glass in our DFT code, 6 runs (115 atoms): 99 to 1,086 s each on 16 vCPUs (AMD EPYC, Intel Xeon).", "levels of the glass in our DFT code, once with HSE06 and twice with dielectric-dependent PBE0, 6 runs (115 atoms): 257 to 547 s each on 16 vCPUs (AMD EPYC).", "melt and quench of the film with PET-MAD, 16 runs (142 atoms): 1,561 to 2,789 s each on 4 vCPUs (AMD EPYC).", "relaxation of the sheet on the film with PET-MAD and D3, 16 runs (178 atoms): 333 to 704 s each on 4 vCPUs (AMD EPYC).", "r²SCAN+rVV10 relaxation of the stack in our DFT code, 16 runs (178 atoms): 73 to 138 s each on 16 vCPUs (AMD EPYC, Intel Xeon)."]}